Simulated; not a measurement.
{"formula": "ScVRh2Sb2", "space_group": "Pmn2_1", "property": "elastic stiffness", "method": {"name": "r²SCAN, from the stresses under strains of about 1% with the atoms relaxed, at 0 K", "program": "dft", "known_error": "In our tests of r²SCAN on semiconductors and insulators without moments, the bulk modulus was typically 6% from the measured one (167 crystals), and the shear modulus 4%, mostly too high (57). The strained cells have tetrahedra with Blöchl's correction."}, "notes": ["The constants are the independent ones, in Voigt's notation, with x along a and y in the plane of a and b.", "The first three moduli are a polycrystal's, as Hill's means of Reuss's and Voigt's bounds, and they give the sound speeds and the Debye temperature. The hydrostatic bulk modulus is a single crystal's, in the limit of zero pressure. The minimum conductivity is Cahill's estimate of what vibrations alone would carry in the same solid fully disordered, at high temperature, and isn't the crystal's.", "An elastically stable crystal can still have unstable vibrations.", "The values leave out spin–orbit coupling."], "caution": "The crystal's structure or ground state is in some doubt; see the notes after the results.", "structure": {"cell": {"a": 4.366, "b": 8.651, "c": 6.133}, "sites": [["Sc", "2a", 0, 0.125, 0], ["V", "2a", 0, 0.6221, 0.0225], ["Rh", "2a", 0, 0.3892, 0.2792], ["Rh", "2a", 0, 0.8536, 0.2402], ["Sb", "2a", 0, 0.1232, 0.4958], ["Sb", "2a", 0, 0.627, 0.5325]], "relaxed_in": "r²SCAN", "starting_structure": "a calculated one from the Open Quantum Materials Database"}, "values": {"bulk_modulus_GPa": 141, "shear_modulus_GPa": 57.6, "young_modulus_GPa": 152, "poisson_ratio": 0.32, "elastically_stable": true, "elastic_constants_GPa": {"C11": 223, "C12": 96.7, "C13": 106, "C22": 218, "C23": 104, "C33": 216, "C44": 63.0, "C55": 59.9, "C66": 49.2}, "density_g_per_cm3": 7.82, "hydrostatic_bulk_modulus_GPa": 141, "bulk_modulus_bounds_GPa": [141, 141], "shear_modulus_bounds_GPa": [57.3, 57.8], "universal_anisotropy_index": 0.04, "bulk_over_shear_modulus": 2.45, "young_moduli_along_x_y_z_GPa": [159, 155, 147], "linear_compressibilities_along_x_y_z_per_TPa": [2.32, 2.46, 2.3], "longitudinal_sound_speed_km_per_s": 5.28, "transverse_sound_speed_km_per_s": 2.71, "mean_sound_speed_km_per_s": 3.04, "debye_temperature_K": 337, "minimum_lattice_thermal_conductivity_W_per_m_K": 0.83}, "ground_state": {"method": "r²SCAN", "program": "dft", "energy_above_hull_meV_per_atom": 0, "magnetic_order": "none"}, "notes_on_the_results": {"notes": ["The remaining notes are on the crystal's structure and ground state.", "In r²SCAN, a gap as narrow as this crystal's is often half the real one, or less."]}, "run_times": {"this_property": ["r²SCAN relaxation in a fixed cell for the elastic constants, 6 runs (12 atoms, 1,408 k-points): from 1.7 min (5 steps) to 3.4 min (4 steps) on 16 vCPUs (Intel Xeon), summing to 13 min."]}}